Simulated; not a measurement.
{"formula": "Al2VO(BO3)2", "space_group": "R32", "property": "effective masses", "method": {"name": "r²SCAN+U without spin–orbit coupling or phonons, as the bare bands' conductivity masses, averaged over each edge's carriers at 300 K", "program": "The DFT code and BoltzTraP2 26.3.1"}, "notes": ["A carrier's mass is the harmonic mean over directions.", "The distance to the next band is the least at one k-point, among the states within 0.1 eV of the edge.", "The masses are averaged over magnetic domains.", "The moments are held in their order, which a real crystal may have lost at 300 K. Another order, even of nearly the same energy, can halve or double a heavy mass.", "Values are capped at 50 mₑ. A heavier mass is only rough, and the interpolation's noise can make it far too light.", "These masses can depend strongly on the U, and with the same U two codes differed by a quarter in one of our tests. Real carriers in such a crystal may hop as small polarons, which are left out.", "The remaining notes are on the crystal's structure and ground state.", "In our tests on oxides, the gap in r²SCAN with a U missed measured ones by 0.5 eV on average, and was about as often too wide as too narrow.", "r²SCAN+U can choose the wrong magnetic order, or give one to a crystal that really has none."], "caution": "Some of these results are doubtful; see the notes after them.", "structure": {"cell": {"a": 4.676, "c": 22.91}, "sites": [["Al", "6c", 0, 0, 0.4269], ["V", "3a", 0, 0, 0], ["B", "6c", 0, 0, 0.2704], ["O", "3b", 0, 0, 0.5], ["O", "18f", 0.0063, 0.7102, 0.2713]], "relaxed_in": "r²SCAN+U (U = 1 eV on V)", "starting_structure": "a calculated one from the Open Quantum Materials Database"}, "values": {"electron_mass_mₑ": 0.55, "electron_masses_by_direction_mₑ": {"in the ab plane": 0.57, "along c": 0.5}, "electron_density_of_states_mass_mₑ": 0.54, "effective_density_of_conduction_states_at_300_K_per_cm3": 1e+19, "distance_to_the_next_conduction_band_of_its_spin_eV": 0.37, "hole_mass_mₑ": 12, "hole_masses_by_direction_mₑ": {"in the ab plane": 8.2, "along c": "over 50"}, "hole_density_of_states_mass_mₑ": 14, "effective_density_of_valence_states_at_300_K_per_cm3": 1.4e+21, "distance_to_the_next_valence_band_of_its_spin_eV": 0.03}, "ground_state": {"method": "r²SCAN+U", "program": "dft", "energy_above_hull_meV_per_atom": 89, "magnetic_order": "antiferromagnetic"}, "notes_on_the_results": {"notes": ["Holes: 8.24 mₑ in the ab plane and over 14000 along c, with a harmonic mean of 12.4. Their density-of-states mass, with all bands and valleys, is 14.4 mₑ. At the edge's own wavevector, the next band of its spin lies 0.12 eV lower. Among the states within 0.1 eV of the edge, that vertical distance falls to about 0.03 eV.", "The magnetic cell is twice as large as the crystal's primitive cell. That folds the bands, so the next band can be the same one, brought from another wavevector."], "on_the_method": {"known_error": "We have no test on magnets or on bands as narrow as its holes', whose masses depend strongly on the functional and the U, and whose real carriers often hop as small polarons."}}, "run_times": {"this_property": ["r²SCAN+U single point with band energies, 5 runs (24 atoms, 128 k-points, spin-polarised): from 45 s (bands at 58 k-points) to 80 s (bands at 320 k-points) on 16 vCPUs (AMD EPYC), summing to 4.6 min.", "BoltzTraP2, band interpolation and Boltzmann transport (24 atoms, 10 bands, 323 irreducible k-points): 10 s on 4 vCPUs (AMD EPYC).", "Together these used 75 vCPU-minutes."]}}